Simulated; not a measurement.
{"formula": "MgRh3B", "space_group": "P6_3/mmc", "property": "electric field gradients and quadrupole couplings", "method": {"name": "r²SCAN", "program": "dft", "known_error": "In our tests on 74 crystals, 83 quadrupole couplings of various elements lay typically 10% from the measured ones, and within 25% four times in five, though small ones can be far off."}, "notes": ["The gradients are for atoms at rest. Vzz is the tensor's principal value of largest size. A coupling is the size of eQVzz/h, for the isotope's tabulated quadrupole moment Q (Stone, IAEA, INDC(NDS)-0833, 2021)."], "caution": "Some of these results are doubtful; see the notes after them.", "structure": {"cell": {"a": 5.627, "c": 4.826}, "sites": [["Mg", "2c", "1/3", "2/3", 0.25], ["Rh", "6h", 0.8276, 0.6552, 0.25], ["B", "2a", 0, 0, 0]], "relaxed_in": "r²SCAN", "starting_structure": "a calculated one from the Alexandria database"}, "values": {"sites": {"Mg": {"Vzz_1e21_V_per_m2": 0.38, "asymmetry": 0.0, "isotope": "25Mg", "quadrupole_coupling_size_MHz": 1.85, "highest_NQR_line_MHz": 0.554}, "Rh": {"Vzz_1e21_V_per_m2": 3.47, "asymmetry": 0.92}, "B": {"Vzz_1e21_V_per_m2": 0.12, "asymmetry": 0.0, "Vzz_axis": "along c", "isotope": "11B", "quadrupole_coupling_size_MHz": 0.119, "highest_NQR_line_MHz": 0.059}}}, "ground_state": {"method": "r²SCAN", "program": "dft", "energy_above_hull_meV_per_atom": 66, "magnetic_order": "none"}, "notes_on_the_results": {"notes": ["By Löwdin's projections, B's p orbital along the axis of Vzz holds 0.78 electrons, and the two across it 0.86 each on average. These counts move charge from anions to cations, so they compare only between sites with like neighbours, and to about 0.03 electron. In our tests an imbalance of under 0.2 electron followed the gradient poorly.", "At Mg and Rh, a coarser mesh of k-points may change the gradient by up to a quarter, or by 0.04 × 10²¹ V/m² where it is small.", "Where the asymmetry is near 1, Vzz's sign and axis say little."]}, "run_times": {"this_property": ["r²SCAN single point with electric field gradients (10 atoms, 3,825 k-points): 11 s on 16 vCPUs (Intel Xeon).", "r²SCAN single point with electric field gradients (10 atoms, 1,872 k-points): 19 s on 4 vCPUs (Intel Xeon).", "r²SCAN single point (10 atoms, 810 k-points): 24 s on 4 vCPUs (Intel Xeon).", "Together these used 5.8 vCPU-minutes."]}}